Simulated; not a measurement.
{"material": "amorphous SiO₂/largely crystalline HfO₂ with an oxide layer of 75% Li and 25% Pb", "family": "dipole layers between amorphous silica and largely crystalline hafnia", "design": {"dopant": "Li", "codopant": "Pb", "share": 25}, "added_cations_1e14_per_cm2": {"Li": 5.44, "Pb": 1.81}, "method": "Learned potentials made this structure. NEP89 quenched the two films, and PET-MAD relaxed them, and then, with every mass set to 25 u, melted the middle of the stack at 5000 K, held it at 3200 K for 4.5 ps, cooled it to 1400 K in 9 ps and then to 100 K, and relaxed it. r²SCAN at 500 eV (PAW, Γ point, dipole correction) then relaxed it for up to 12 steps, towards 0.12 eV/Å. Atoms tagged 0 stayed where the potentials put them, and those tagged 2 moved as one body. The undoped stacks' and crystalline oxides' values were calculated beforehand in the DFT code, with the same PAW files. A threshold shift is the vacuum step of a blank, which is the same stack with a layer of HfO₂, less this stack's.", "check_against_measurements": "This method missed its check: for six elements, differences between mean shifts were 0.32 V off, where 0.25 was allowed and predicting no change gives 0.44. That supports a large change's direction, and not its size. The other quantities are unchecked. No measured shift was compared for Li. No measured shift was compared for Pb.", "limits": "There is no silicon channel, gate metal or fixed charge, and the layer was put at the interface by hand. The potentials have no explicit long-range electrostatics. PET-MAD's energies favour large dipoles more than r²SCAN's do, so it probably exaggerates differences between layers. The slab's free faces can set its gap. The melt's height is fixed by an assumed volume for each oxide, which the added thickness mostly repeats.", "note": "This is one small glass. Its step scatters from glass to glass by 0.6 to 1.2 V, depending on the layer, so only the mean of many is a prediction. A state's shares are as the DFT code divides it among the atoms, and another division would give other shares.", "zero_of_the_shifts": "The blank only adds HfO₂ to HfO₂, which should shift nothing, yet its vacuum step lies 0.26 ± 0.05 V from that of the stack with no layer, for an unknown cause. So the zero of these shifts is unsure by about that much, and those from the blank were mostly more negative than the measured ones.", "threshold_shift_of_all_cells_V": {"mean": -0.996, "standard_error": 0.079, "cells": 126, "mean_from_the_stack_with_no_layer": -0.726}, "r2SCAN": {"vacuum_step_hafnia_less_silica_eV": -0.999, "slab_gap_eV": 3.732, "highest_filled_state_shares": {"Si": 0.03, "O": 0.8, "Hf": 0.02, "Li": 0.02, "Pb": 0.13}, "lowest_empty_state_shares": {"Si": 0.01, "O": 0.42, "Hf": 0.1, "Li": 0.02, "Pb": 0.45}, "threshold_shift_V": -0.541, "largest_force_left_eV_per_angstrom": 0.252, "dopants": {"Li": {"effective_coordination_number": 3.28, "oxygen_bond_angstrom": 1.953, "share_of_its_oxygens_on_Si": 0.55, "share_of_its_oxygens_on_Hf": 0.8}, "Pb": {"effective_coordination_number": 2.71, "oxygen_bond_angstrom": 2.354, "share_of_its_oxygens_on_Si": 0.67, "share_of_its_oxygens_on_Hf": 0.67}}, "Si_O_Si_bridges": 42, "oxygens_on_one_Si": 12, "O_O_bonds": 0}, "structure_from_the_learned_potentials": {"cell_angstrom": [10.5, 10.5, 29.0], "elements": "Si O Si O O O O Si Si Si O Si Si O O O O O Si O O O Si Si O O Si O O Si Si O Si O O O O O Si O O Si O O O O O Si Si O O O O Si Si O O O O O O Si Si O O O O Si O Si O O O Hf Hf O Hf Hf O Hf Hf O O O O O O O O O Hf Hf Hf O O O O O O O Hf Hf Hf Hf O O O O Hf O O O Hf O O Hf O O O O O Hf O O O O O Hf O O O O Hf O Hf Hf Hf Hf O O O O O Hf Li O Li Li O Pb Li Li Pb O O Li O", "tags": "1111100100001101100111010101011000010011100001010010110000011100101110112221112112112111112221111212111212121111121222121121221211121111121112211111111111111", "positions_angstrom": [[7.511, 6.728, 10.249], [3.345, 7.712, 14.969], [1.548, 4.525, 10.973], [1.76, 1.978, 14.839], [7.096, 0.342, 9.909], [4.228, 0.771, 6.36], [3.615, 0.023, 8.715], [0.002, 7.061, 10.381], [8.544, 1.323, 6.476], [1.654, 8.799, 6.981], [7.317, 7.693, 6.458], [6.32, 3.353, 6.513], [7.619, 3.96, 11.727], [9.613, 5.255, 13.528], [10.498, 6.438, 8.902], [7.096, 3.083, 10.479], [8.951, 7.339, 10.654], [3.289, 8.769, 6.812], [4.272, 9.977, 7.33], [6.559, 7.909, 10.767], [0.414, 10.249, 12.715], [7.33, 5.478, 11.237], [1.027, 1.058, 6.192], [5.779, 2.975, 9.564], [3.034, 5.487, 8.377], [5.0, 1.772, 10.379], [7.544, 6.204, 7.1], [0.766, 8.404, 10.846], [8.376, 9.32, 8.341], [5.902, 0.479, 10.992], [10.142, 3.862, 12.946], [3.107, 3.1, 7.487], [0.102, 6.146, 7.322], [7.594, 2.522, 5.928], [7.888, 10.376, 6.061], [7.029, 3.864, 13.245], [9.104, 5.886, 6.793], [1.35, 9.315, 8.522], [3.358, 2.146, 14.851], [9.677, 0.027, 10.357], [0.636, 5.842, 11.213], [2.081, 4.222, 8.022], [1.308, 1.248, 7.797], [0.946, 4.78, 7.014], [2.177, 1.953, 5.414], [1.141, 3.634, 12.28], [8.712, 1.345, 8.121], [5.001, 8.137, 11.082], [7.343, 9.203, 7.061], [6.665, 4.953, 6.52], [9.803, 2.905, 14.246], [1.139, 9.95, 5.934], [4.793, 9.735, 10.912], [3.917, 5.552, 9.754], [8.544, 0.18, 9.245], [5.803, 9.532, 7.452], [6.145, 2.661, 7.991], [0.892, 7.412, 6.672], [7.179, 6.339, 8.679], [9.162, 3.446, 11.722], [1.408, 3.811, 9.494], [0.489, 9.985, 11.16], [2.012, 0.276, 8.909], [4.918, 3.121, 5.676], [3.093, 5.001, 11.059], [10.025, 1.533, 5.832], [1.713, 0.441, 10.501], [4.771, 7.56, 14.172], [5.084, 4.447, 9.595], [3.613, 2.255, 6.186], [4.27, 7.11, 10.024], [6.528, 0.51, 12.452], [2.041, 9.669, 21.738], [9.047, 7.998, 22.868], [0.308, 5.561, 21.259], [9.584, 4.442, 16.425], [9.018, 2.625, 20.62], [8.086, 4.581, 14.984], [9.057, 4.571, 21.765], [3.135, 5.559, 15.579], [7.567, 8.341, 15.837], [7.298, 6.752, 22.996], [2.166, 6.881, 17.612], [7.127, 1.139, 20.503], [5.546, 1.605, 22.442], [10.43, 1.141, 16.688], [7.389, 6.238, 19.284], [5.234, 9.997, 18.276], [1.956, 1.982, 18.653], [5.584, 2.042, 18.546], [3.788, 0.27, 22.275], [7.29, 0.269, 22.286], [5.545, 8.006, 22.861], [3.922, 1.703, 16.366], [3.735, 3.701, 20.129], [7.607, 10.167, 16.726], [0.004, 9.129, 19.143], [3.8, 9.192, 23.578], [1.658, 4.375, 16.692], [9.048, 1.601, 22.458], [0.39, 0.594, 18.507], [0.438, 2.854, 15.962], [3.735, 0.858, 18.232], [3.808, 5.564, 21.258], [4.587, 5.989, 19.22], [2.047, 1.605, 22.44], [3.67, 8.588, 19.708], [2.036, 7.099, 21.061], [5.475, 8.109, 19.213], [3.798, 1.151, 20.396], [0.174, 6.364, 19.225], [8.955, 8.816, 14.501], [2.013, 2.677, 20.662], [5.558, 4.578, 21.755], [8.952, 1.487, 18.838], [0.287, 0.267, 22.285], [5.538, 7.098, 21.055], [3.798, 6.75, 22.998], [6.824, 4.134, 16.499], [0.293, 9.187, 23.586], [1.008, 6.597, 15.307], [7.097, 0.484, 18.454], [7.287, 9.19, 23.586], [3.593, 3.771, 14.611], [2.057, 4.575, 21.756], [0.298, 6.747, 23.005], [7.292, 3.664, 20.182], [7.313, 5.562, 21.258], [0.264, 3.672, 20.195], [4.317, 4.867, 16.971], [2.157, 9.959, 18.01], [5.547, 9.67, 21.726], [6.048, 5.516, 17.765], [7.399, 9.073, 19.335], [0.291, 5.973, 17.054], [8.948, 7.772, 19.129], [5.534, 2.666, 20.629], [2.044, 8.001, 22.866], [9.179, 7.395, 17.167], [7.748, 6.443, 15.036], [0.359, 1.166, 20.508], [9.051, 7.094, 21.06], [9.041, 9.665, 21.74], [1.894, 8.119, 19.111], [2.942, 1.074, 12.167], [4.528, 7.753, 12.566], [5.152, 4.328, 13.647], [3.196, 4.802, 18.394], [5.891, 8.637, 14.643], [1.373, 8.821, 15.166], [5.402, 0.042, 13.851], [9.231, 7.029, 13.834], [8.798, 0.358, 13.592], [6.07, 7.416, 17.292], [4.925, 5.976, 14.475], [5.266, 3.015, 16.79], [3.986, 1.236, 13.703]]}, "structure_after_r2SCAN": {"cell_angstrom": [10.5, 10.5, 29.0], "elements": "Si O Si O O O O Si Si Si O Si Si O O O O O Si O O O Si Si O O Si O O Si Si O Si O O O O O Si O O Si O O O O O Si Si O O O O Si Si O O O O O O Si Si O O O O Si O Si O O O Hf Hf O Hf Hf O Hf Hf O O O O O O O O O Hf Hf Hf O O O O O O O Hf Hf Hf Hf O O O O Hf O O O Hf O O Hf O O O O O Hf O O O O O Hf O O O O Hf O Hf Hf Hf Hf O O O O O Hf Li O Li Li O Pb Li Li Pb O O Li O", "tags": "1111100100001101100111010101011000010011100001010010110000011100101110112221112112112111112221111212111212121111121222121121221211121111121112211111111111111", "positions_angstrom": [[7.553, 6.701, 10.25], [3.321, 7.513, 14.903], [1.543, 4.53, 10.955], [1.73, 1.981, 14.583], [7.115, 0.349, 9.921], [4.228, 0.771, 6.36], [3.615, 0.023, 8.715], [-0.004, 7.073, 10.379], [8.544, 1.323, 6.476], [1.654, 8.799, 6.981], [7.317, 7.693, 6.458], [6.32, 3.353, 6.513], [7.718, 3.874, 11.636], [9.66, 5.104, 13.486], [10.498, 6.438, 8.902], [7.131, 3.044, 10.404], [8.953, 7.428, 10.593], [3.289, 8.769, 6.812], [4.272, 9.977, 7.33], [6.522, 7.728, 10.908], [0.473, 10.366, 12.684], [7.576, 5.396, 11.16], [1.027, 1.058, 6.192], [5.781, 2.975, 9.55], [3.034, 5.487, 8.377], [4.997, 1.78, 10.334], [7.544, 6.204, 7.1], [0.78, 8.395, 10.891], [8.376, 9.32, 8.341], [5.867, 0.481, 10.946], [10.167, 3.72, 12.885], [3.107, 3.1, 7.487], [0.102, 6.146, 7.322], [7.594, 2.522, 5.928], [7.888, 10.376, 6.061], [7.076, 3.766, 13.128], [9.104, 5.886, 6.793], [1.35, 9.315, 8.522], [3.352, 2.007, 14.702], [9.666, -0.009, 10.362], [0.596, 5.823, 11.208], [2.081, 4.222, 8.022], [1.308, 1.248, 7.797], [0.946, 4.78, 7.014], [2.177, 1.953, 5.414], [1.18, 3.577, 12.237], [8.712, 1.345, 8.121], [4.973, 8.12, 11.021], [7.343, 9.203, 7.061], [6.665, 4.953, 6.52], [9.775, 2.736, 14.153], [1.139, 9.95, 5.934], [4.865, 9.693, 10.749], [3.919, 5.559, 9.739], [8.544, 0.18, 9.245], [5.803, 9.532, 7.452], [6.145, 2.661, 7.991], [0.892, 7.412, 6.672], [7.179, 6.339, 8.679], [9.232, 3.284, 11.641], [1.41, 3.808, 9.485], [0.501, 9.985, 11.141], [2.012, 0.276, 8.909], [4.918, 3.121, 5.676], [3.074, 5.048, 11.048], [10.025, 1.533, 5.832], [1.684, 0.459, 10.477], [4.699, 7.463, 14.004], [5.094, 4.452, 9.629], [3.613, 2.255, 6.186], [4.268, 7.119, 9.935], [6.441, 0.521, 12.43], [1.995, 9.581, 21.539], [9.001, 7.91, 22.669], [0.262, 5.473, 21.061], [9.589, 4.311, 16.334], [8.967, 2.538, 20.417], [8.072, 4.457, 14.889], [9.01, 4.484, 21.566], [3.209, 5.383, 15.331], [7.553, 8.238, 15.662], [7.252, 6.665, 22.797], [2.133, 6.726, 17.461], [7.104, 1.08, 20.308], [5.499, 1.518, 22.243], [10.459, 0.977, 16.472], [7.356, 6.186, 19.105], [5.193, 9.914, 18.11], [1.88, 1.906, 18.428], [5.531, 1.957, 18.367], [3.742, 0.182, 22.076], [7.243, 0.182, 22.088], [5.498, 7.918, 22.663], [3.85, 1.611, 16.23], [3.686, 3.617, 19.937], [7.556, 10.106, 16.522], [-0.025, 9.05, 18.99], [3.753, 9.104, 23.379], [1.654, 4.373, 16.298], [9.002, 1.514, 22.259], [0.346, 0.489, 18.321], [0.436, 2.747, 15.834], [3.69, 0.756, 18.075], [3.762, 5.477, 21.059], [4.603, 5.876, 19.02], [2.0, 1.518, 22.241], [3.632, 8.462, 19.506], [1.99, 7.011, 20.862], [5.455, 8.031, 19.014], [3.726, 1.066, 20.2], [0.119, 6.294, 19.03], [8.961, 8.728, 14.361], [1.962, 2.598, 20.466], [5.512, 4.49, 21.556], [8.922, 1.418, 18.616], [0.24, 0.18, 22.086], [5.492, 7.01, 20.857], [3.751, 6.663, 22.8], [6.817, 3.985, 16.384], [0.247, 9.1, 23.388], [0.68, 6.812, 15.149], [7.053, 0.408, 18.251], [7.241, 9.103, 23.388], [3.733, 3.587, 14.412], [2.011, 4.488, 21.558], [0.252, 6.659, 22.806], [7.242, 3.599, 19.962], [7.266, 5.474, 21.059], [0.218, 3.598, 19.991], [4.336, 4.803, 16.751], [2.124, 9.85, 17.823], [5.5, 9.583, 21.527], [6.072, 5.425, 17.606], [7.368, 9.021, 19.154], [0.24, 5.943, 16.853], [8.91, 7.718, 18.96], [5.492, 2.591, 20.434], [1.997, 7.913, 22.668], [9.11, 7.34, 17.022], [7.744, 6.303, 14.986], [0.304, 1.096, 20.314], [9.004, 7.007, 20.861], [8.995, 9.577, 21.542], [1.856, 8.02, 18.918], [2.092, 1.096, 12.693], [4.318, 7.859, 12.466], [5.192, 4.186, 13.372], [3.158, 4.944, 18.15], [5.856, 8.487, 14.487], [1.418, 8.908, 15.012], [5.255, -0.177, 13.678], [9.603, 6.886, 13.992], [8.682, 0.275, 13.513], [6.045, 7.327, 17.117], [4.916, 5.86, 14.117], [5.234, 2.912, 16.621], [3.831, 0.962, 13.615]]}, "run_times": ["melt and quench of 2 cells with the learned potential PET-MAD, 64 runs (157 atoms): 3,296 to 5,521 s each on 4 vCPUs (AMD EPYC, Intel Xeon).", "r²SCAN relaxation, 126 runs (157 atoms): 100 to 691 s each on 16 vCPUs (AMD EPYC, Intel Xeon).", "HSE06 single point, 4 runs (157 atoms): 333 to 671 s each on 16 vCPUs (AMD EPYC, Intel Xeon)."]}